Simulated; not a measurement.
{"formula": "Mg2CuZn3", "space_group": "R-3m", "property": "electric field gradients and quadrupole couplings", "method": {"name": "r²SCAN", "program": "dft", "known_error": "In our tests on 74 crystals, 83 quadrupole couplings of various elements lay typically 10% from the measured ones, and within 25% four times in five, though small ones can be far off."}, "notes": ["The gradients are for atoms at rest. Vzz is the tensor's principal value of largest size. A coupling is the size of eQVzz/h, for the isotope's tabulated quadrupole moment Q (Stone, IAEA, INDC(NDS)-0833, 2021)."], "caution": "Some of these results are doubtful; see the notes after them.", "structure": {"cell": {"a": 5.074, "c": 12.408}, "sites": [["Mg", "6c", 0, 0, 0.3735], ["Cu", "3a", 0, 0, 0], ["Zn", "9d", 0.5, 0, 0.5]], "relaxed_in": "r²SCAN", "starting_structure": "a calculated one from the Alexandria database"}, "values": {"sites": {"Mg": {"Vzz_1e21_V_per_m2": 0.09, "asymmetry": 0.0, "isotope": "25Mg", "quadrupole_coupling_size_MHz": 0.433, "highest_NQR_line_MHz": 0.13}, "Cu": {"Vzz_1e21_V_per_m2": -1.59, "asymmetry": 0.0, "Vzz_axis": "along c", "isotope": "63Cu", "quadrupole_coupling_size_MHz": 8.46, "highest_NQR_line_MHz": 4.23}, "Zn": {"Vzz_1e21_V_per_m2": -3.41, "asymmetry": 0.19, "isotope": "67Zn", "quadrupole_coupling_size_MHz": 10.1, "highest_NQR_line_MHz": 2.99}}}, "ground_state": {"method": "r²SCAN", "program": "dft", "energy_above_hull_meV_per_atom": 0, "magnetic_order": "none"}, "notes_on_the_results": {"notes": ["By Löwdin's projections, Cu's d orbitals hold 9.83 electrons, and dxy + dx²−y² − (dxz + dyz)/2 − dz² is +0.03, with z along the axis of Vzz. These counts move charge from anions to cations, so they compare only between sites with like neighbours, and to about 0.03 electron. A positive imbalance makes Vzz more positive, but uneven p orbitals, which aren't counted, often outweigh it.", "At Mg and Zn, a coarser mesh of k-points may change the gradient by up to a quarter, or by 0.04 × 10²¹ V/m² where it is small."]}, "run_times": {"this_property": ["r²SCAN single point with electric field gradients (6 atoms, 16×16×16 k-mesh): 12 s on 16 vCPUs (AMD EPYC).", "r²SCAN single point with electric field gradients (6 atoms, 2,000 k-points): 20 s on 4 vCPUs (AMD EPYC).", "r²SCAN single point (6 atoms, 1,024 k-points): 17 s on 4 vCPUs (AMD EPYC).", "Together these used 5.7 vCPU-minutes."]}}